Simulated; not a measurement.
{"formula": "Zr2WO4(PO4)2", "space_group": "Pbcn", "property": "surface energy and band edges", "of": {"face": "(0 0 1)", "termination": "O, with Zr at 0.39 Å beneath it as cut"}, "method": {"name": "r²SCAN on a slab", "program": "dft"}, "notes": ["The cut parts a slightly buckled plane of atoms, and a face that ends in the whole plane can have very different values.", "The cut breaks 10.5 Zr–O (2.03 to 2.14 Å) bonds per nm², for the two new faces together.", "The slab is bare and stoichiometric. A learned potential (PET-OMat) chose its cut and starting positions, from which r²SCAN relaxed it.", "The values leave out spin–orbit coupling.", "The remaining notes are on the crystal's structure and ground state.", "In a wide-gap oxide of Ti, V, Nb, Ta, Mo or W, the gap in r²SCAN is typically 0 to 15% below the measured edge of absorption, by our tests."], "caution": "Some of these results are doubtful; see the notes after them.", "structure": {"cell": {"a": 12.385, "b": 9.23, "c": 9.407}, "sites": [["Zr", "8d", 0.1307, 0.226, 0.0479], ["W", "4c", 0, 0.5384, 0.25], ["P", "8d", 0.1433, 0.1169, 0.3947], ["O", "8d", 0.0279, 0.1698, 0.4168], ["O", "8d", 0.0701, 0.3503, 0.8727], ["O", "8d", 0.0939, 0.4263, 0.1602], ["O", "8d", 0.1517, 0.0449, 0.9289], ["O", "8d", 0.1764, 0.1412, 0.239], ["O", "8d", 0.2192, 0.2008, 0.4935]], "relaxed_in": "r²SCAN", "starting_structure": "a calculated one from the Materials Project", "slab": {"atoms": 136, "thickness_A": 18.8, "surface_cell": {"a": 9.23, "b": 12.38, "gamma": 90.0}}}, "values": {"surface_energy_J_per_m2": null, "ionisation_energy_eV": null, "electron_affinity_eV": null}, "ground_state": {"method": "r²SCAN", "program": "dft", "energy_above_hull_meV_per_atom": 5, "magnetic_order": "none"}, "notes_on_the_results": {"notes": ["More than 3.5 Å below the face, neighbouring atoms move 0.6 Å against each other as the slab relaxes, so it may no longer be a piece of this crystal. So its figures are unreliable, and none is given as a value."], "on_the_method": {"known_error": "None applies, since it gives no value."}}, "run_times": {"this_property": ["The learned potential PET-OMat, first guess at the structure, which DFT may not use (68 atoms): 21 s on 4 vCPUs (AMD EPYC).", "The learned potential PET-OMat, screening and relaxations of candidate slabs, 6 runs: from 9 s (at most 128 atoms) to 22 min (at most 200 atoms, 8 faces) on 16 vCPUs, summing to 39 min.", "r²SCAN relaxation in a fixed cell, 5 runs (4 k-points, cell with vacuum): from 30 s (68 atoms, 5 steps) to 3.0 min (204 atoms, 9 steps) on 16 vCPUs (AMD EPYC), summing to 9.1 min.", "r²SCAN single point, 13 runs: from 9 s (68 atoms, 18 k-points) to 11 min (204 atoms, 30 k-points, cell with vacuum) on 16 vCPUs, summing to 20 min.", "r²SCAN single point with band energies, 3 runs: from 10 s (68 atoms, 8 k-points, bands at 1 k-point) to 3.9 min (204 atoms, 6 k-points, bands at 14 k-points, cell with vacuum) on 16 vCPUs (AMD EPYC), summing to 6.2 min.", "r²SCAN single point with band energies (68 atoms, 4 k-points, bands at 1 k-point): 32 s on 4 vCPUs (AMD EPYC).", "HSE06 single point with band energies (68 atoms, 4 k-points, bands at 3 k-points): 31 s on 32 vCPUs (AMD EPYC).", "HSE06 single point, 2 runs (cell with vacuum): 80 s (68 atoms, 4 k-points) and 3.2 min (136 atoms, 2 k-points) on 16 vCPUs (AMD EPYC).", "Together these used 22 vCPU-hours.", "These runs were for 4 cuts of its faces together."]}}